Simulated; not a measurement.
{"formula": "ScCuAu2", "space_group": "Pmmn", "property": "Mössbauer parameters", "of": {"nucleus": "197Au"}, "method": {"name": "r²SCAN", "program": "dft", "known_error": "Those of linear gold(I) were 11 to 38% too small, and those of square-planar gold(III) up to 1.9 mm/s off, most of all where the measured one is near zero."}, "notes": ["Spin–orbit coupling is left out, which can move the gradients at and beside Au. In our tests it moved some heavy elements' by next to nothing, and Bi's in Bi₂Se₃ by over half.", "The line was fitted to shifts from −1.47 to +2.45 mm/s, so one outside that range may be further off."], "structure": {"origin_choice": 2, "cell": {"a": 4.693, "b": 5.869, "c": 4.837}, "sites": [["Sc", "2a", 0.25, 0.25, 0.1635], ["Cu", "2b", 0.25, 0.75, 0.1825], ["Au", "4e", 0.25, 0.503, 0.6795]], "relaxed_in": "r²SCAN", "starting_structure": "a calculated one from the Open Quantum Materials Database"}, "values": {"sites": {"Au": {"isomer_shift_mm_per_s": null, "quadrupole_splitting_mm_per_s": 0.47, "Vzz_1e21_V_per_m2": 4.38, "asymmetry": 0.08, "Vzz_axis": "at 15° to its shortest bond (to Sc)"}}}, "ground_state": {"method": "r²SCAN", "program": "dft", "energy_above_hull_meV_per_atom": 99, "magnetic_order": "none"}, "notes_on_the_results": {"notes": ["The parameters are for atoms at rest. Velocities are for the γ ray of 77.3 keV. The splitting has the sign of eQVzz, for the ground level's tabulated quadrupole moment Q of +547 mb (Stone, IAEA, INDC(NDS)-0833, 2021).", "At Au the isomer shift comes out as +4.19 mm/s.", "By Löwdin's projections in the DFT code, Au's d orbitals hold 9.65 electrons, and dxy + dx²−y² − (dxz + dyz)/2 − dz² is 0.00, with z along the axis of Vzz. These counts move charge from anions to cations, so they compare only between sites with like neighbours, and to about 0.03 electron. A positive imbalance makes Vzz more positive, but uneven p orbitals, which aren't counted, often outweigh it.", "The isomer shift is against a source in Pt, from the density at the nucleus by a straight line that is fitted to the measured shifts of 12 sites. It misses those by nearly a fifth of their range, so the shift isn't given as a value."]}, "run_times": {"this_property": ["r²SCAN single point with electric field gradients (8 atoms, 2,880 k-points): 80 s on 4 vCPUs (Intel Xeon).", "r²SCAN single point with electric field gradients on a coarser k-mesh as a check (8 atoms, 1,386 k-points): 1.9 min on 4 vCPUs (Intel Xeon).", "r²SCAN single point (8 atoms, 672 k-points): 46 s on 4 vCPUs (Intel Xeon).", "Together these used 16 vCPU-minutes."]}}